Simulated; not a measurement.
{"formula": "K3FeAs2", "space_group": "Ibam", "property": "band gap", "method": {"name": "HSE06, without phonons or spin–orbit coupling", "program": "dft", "known_error": "In our tests on 44 magnetic insulators of 3d metals, HSE06 missed the measured gap, mostly an edge of absorption, by 0.7 eV on average, and was usually too wide."}, "notes": ["Whether the gap is direct is judged in the zone of the magnetic cell, which is twice as large as the crystal's primitive cell and folds its bands.", "HSE06 can open a false gap in a magnetic chalcogenide, pnictide or intermetallic compound of V, Cr, Fe, Co or Ni that is really a metal, or make a real gap far too wide: in one of our tests three times the measured one.", "The remaining notes are on the crystal's structure and ground state.", "r²SCAN puts the magnetic metals Cr, Fe and Co too low in energy beside many of their compounds, so one that has been made can seem unstable, most of all where that element is among its competing phases.", "r²SCAN's large moments can open a gap in a chalcogenide or pnictide of Fe, Co or Ni that is really a metal, as FeSe is, though a real gap may also be over twice as wide.", "r²SCAN+rVV10 can choose the wrong magnetic order, or give one to a crystal that really has none."], "values": {"band_gap_eV": 1.24, "gap_type": "indirect", "least_direct_gap_eV": 1.48}, "structure": {"cell": {"a": 7.812, "b": 14.365, "c": 6.332}, "sites": [["K", "4a", 0, 0, 0.25], ["K", "8j", 0.2045, 0.3189, 0], ["Fe", "4b", 0.5, 0, 0.25], ["As", "8j", 0.1764, 0.5915, 0]], "relaxed_in": "r²SCAN+rVV10", "starting_structure": "a calculated one from the Alexandria database"}, "ground_state": {"method": "r²SCAN+rVV10", "program": "dft", "energy_above_hull_meV_per_atom": 32, "band_gap_eV": 0.62, "magnetic_order": "antiferromagnetic"}, "run_times": {"this_property": ["HSE06 single point with band energies (24 atoms, 18 k-points, bands at 10 k-points, spin-polarised): 1.9 min on 32 vCPUs (Intel Xeon)."]}}